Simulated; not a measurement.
{"formula": "CuAuGa2", "space_group": "Imm2", "property": "relaxed structure and formation energy", "method": {"name": "r²SCAN", "program": "dft", "known_error": "On alloys and other crystals with few anions or none in our tests, it missed measured formation enthalpies by 0.05 eV per atom and volumes by 1.5% on average. Its competing phases and elements may have used any of our builds. Put on one zero, their energies agreed within 0.13 meV per atom in nine of ten, but about one magnetic run in fifty ended in another state."}, "notes": ["A learned potential took the relaxation's first steps, and DFT finished it. No distortion of lower symmetry was looked for, except any that an order of spins or orbitals brings, so the crystal may be unstable against one.", "The values with spin–orbit coupling rest on a further run, with no atom moved. All the others leave it out.", "The hull is built from a list of measured and predicted phases of these elements, in the same method. Most of those were relaxed by a learned potential and then loosely by DFT, which in a few left the potential's cell as it was.", "In our tests the cohesive energies of 22 transition metals missed by 0.4 eV per atom on average, and a compound carries its elements' errors in proportion.", "The states at the Fermi level are averaged over about 0.1 eV.", "The formation energy is relative to fcc Cu, fcc Au and α-Ga.", "Our list of phases has no other structure of this formula, so none was compared."], "values": {"formation_energy_eV_per_atom": -0.074, "energy_above_hull_meV_per_atom": 111, "cohesive_energy_eV_per_atom": 3.32, "band_gap_eV": 0.0, "states_at_fermi_level_per_eV_per_atom": 0.26, "unenhanced_sommerfeld_coefficient_mJ_per_K2_per_mol_of_atoms": 0.6, "density_g_per_cm3": 10.35, "volume_Å3_per_atom": 16.04, "magnetic_order": "none", "formation_energy_with_spin_orbit_eV_per_atom": -0.083, "band_gap_with_spin_orbit_eV": 0.0, "states_at_fermi_level_with_spin_orbit_per_eV_per_atom": 0.26, "dimensions_of_bonding": 3, "is_polar": true, "nearest_neighbours_Å": {"Cu–Ga": 2.52, "Ga–Ga": 2.52, "Au–Ga": 2.64}, "neighbours": {"Cu": "6 Ga (2 at 2.52 and 4 at 2.58 Å), 2 Au at 2.78 Å and 2 Cu at 3.12 Å", "Au": "6 Ga (4 at 2.64 and 2 at 2.71 Å), 2 Cu at 2.78 Å and 2 Au at 3.12 Å", "Ga": "3 Ga (1 at 2.52 and 2 at 3.12 Å), 3 Cu (1 at 2.52 and 2 at 2.58 Å) and 3 Au (2 at 2.64 and 1 at 2.71 Å)"}, "lowest_mixture_of_other_formulas": [{"formula": "AuGa2", "space_group": "Fm-3m", "share_of_atoms": 0.417, "formation_energy_eV_per_atom": -0.225, "structure_is_from": "the Materials Project"}, {"formula": "Cu9Ga4", "space_group": "P-43m", "share_of_atoms": 0.361, "formation_energy_eV_per_atom": -0.118, "structure_is_from": "the Materials Project"}, {"formula": "AuGa", "space_group": "Pnma", "share_of_atoms": 0.222, "formation_energy_eV_per_atom": -0.219, "structure_is_from": "the Materials Project"}], "energy_above_that_mixture_meV_per_atom": 111}, "structure": {"cell": {"a": 3.121, "b": 6.505, "c": 6.32}, "sites": [["Cu", "2a", 0, 0, 0], ["Au", "2b", 0, 0.5, 0.1358], ["Ga", "4d", 0, 0.3064, 0.756]], "relaxed_in": "r²SCAN", "before_relaxation": {"source": "a calculated one from the Alexandria database", "space_group": "Imm2", "cell": {"a": 3.144, "b": 6.669, "c": 6.394}, "sites": [["Cu", "2a", 0, 0, 0], ["Au", "2b", 0, 0.5, 0.1349], ["Ga", "4d", 0, 0.3059, 0.7565]]}}, "notes_on_the_results": {"notes": ["No lower state came from starting with parallel spins."]}, "run_times": {"relaxation_and_ground_state": ["The learned potential PET-MAD, first guess at the structure, which DFT may not use (4 atoms): 10 s on 4 vCPUs (AMD EPYC).", "r²SCAN single point, 4 runs (4 atoms): from 11 s (144 k-points, spin-polarised) to 20 s (540 k-points, spin-polarised, light settings) on 4 vCPUs, summing to 54 s.", "r²SCAN relaxation (4 atoms, 576 k-points, 10 steps): 50 s on 4 vCPUs (Intel Xeon).", "r²SCAN relaxation (4 atoms, 3,888 k-points, 6 steps): 37 s on 16 vCPUs (Intel Xeon).", "r²SCAN single point with band energies (4 atoms, 800 k-points, bands at 640 k-points): 29 s on 4 vCPUs (AMD EPYC).", "r²SCAN single point with density of states (4 atoms, 2,187 k-points): 33 s on 4 vCPUs (Intel Xeon).", "r²SCAN+SOC single point with density of states (4 atoms, 2,187 k-points): 46 s on 16 vCPUs (Intel Xeon).", "Together these used 34 vCPU-minutes."]}}